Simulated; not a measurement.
{"formula": "K3Mg2NpS6", "space_group": "C2/m", "property": "effective masses", "method": {"name": "r²SCAN without spin–orbit coupling or phonons, as the bare bands' conductivity masses, averaged over each edge's carriers at 300 K", "program": "The DFT code and BoltzTraP2 26.3.1"}, "notes": ["A carrier's mass is the harmonic mean over directions.", "The distance to the next band is the least at one k-point, among the states within 0.1 eV of the edge.", "The masses are averaged over magnetic domains.", "The moments are held in their order, which a real crystal may have lost at 300 K. Another order, even of nearly the same energy, can halve or double a heavy mass.", "Values are capped at 50 mₑ. A heavier mass is only rough, and the interpolation's noise can make it far too light.", "In reality an actinide's 5f bands are much changed by spin–orbit coupling and by correlation, which are left out, so the figures for any edge that is made of them are only a rough guide.", "The remaining notes are on the crystal's structure and ground state.", "A partly filled 5f shell has several states in r²SCAN, and a calculation can end in one that is up to 0.1 eV per atom above the lowest, with another gap and another ranking of the magnetic orders.", "The ground state's moments on neptunium are the spins alone, without the orbital moments that spin–orbit coupling brings. The real moments on neptunium, and their order, may be quite different, or they may vanish.", "r²SCAN puts the filled 5f levels of neptunium too high and the empty ones too low, so the real gap may be much wider than r²SCAN's.", "r²SCAN can choose the wrong magnetic order, or give one to a crystal that really has none."], "caution": "Some of these results are doubtful; see the notes after them.", "structure": {"cell": {"a": 6.712, "b": 11.691, "c": 7.617, "beta": 107.14}, "sites": [["K", "2a", 0, 0, 0], ["K", "4g", 0, 0.3305, 0], ["Mg", "4h", 0, 0.1667, 0.5], ["Np", "2d", 0, 0.5, 0.5], ["S", "4i", 0.2361, 0, 0.6958], ["S", "8j", 0.2299, 0.3345, 0.6946]], "relaxed_in": "r²SCAN", "starting_structure": "a calculated one from the Alexandria database"}, "values": {"electron_mass_mₑ": 7.3, "electron_masses_by_direction_mₑ": {"along b": 3.6, "along a": 8.7, "normal to the ab plane": "over 50"}, "electron_density_of_states_mass_mₑ": 8.2, "effective_density_of_conduction_states_at_300_K_per_cm3": 5.9e+20, "distance_to_the_next_conduction_band_of_its_spin_eV": 0.05, "hole_mass_mₑ": 12, "hole_masses_by_direction_mₑ": {"along b": 8.6, "at 8° from [10−1]": 10, "at 16° from [101]": 28}, "hole_density_of_states_mass_mₑ": 8.1, "effective_density_of_valence_states_at_300_K_per_cm3": 5.8e+20, "distance_to_the_next_valence_band_of_its_spin_eV": 0.12}, "ground_state": {"method": "r²SCAN", "program": "dft", "energy_above_hull_meV_per_atom": 47, "magnetic_order": "antiferromagnetic"}, "notes_on_the_results": {"notes": ["Electrons: 3.59 mₑ along b, 8.73 along a and 63 normal to the ab plane, with a harmonic mean of 7.34. Their density-of-states mass, with all bands and valleys, is 8.21 mₑ. At the edge's own wavevector, the next band of its spin lies 0.23 eV higher. Among the states within 0.1 eV of the edge, that vertical distance falls to about 0.05 eV.", "The gap of these bands, 0.90 eV, is well under HSE06's, 1.93, so their edges may be other states than the real ones, or have other shapes.", "The magnetic cell is twice as large as the crystal's primitive cell. That folds the bands, so the next band can be the same one, brought from another wavevector.", "The remaining notes are on the crystal's structure and ground state.", "In its magnetic order, a distortion strains the crystal by up to 0.5%, which is averaged out in the structure that is given."], "on_the_method": {"known_error": "We have no test on magnets or on bands as narrow as its electrons' and holes', whose masses depend strongly on the functional, and whose real carriers often hop as small polarons."}}, "run_times": {"this_property": ["r²SCAN single point with band energies, 5 runs (24 atoms, 90 k-points, spin-polarised): from 2.4 min (bands at 1 k-point) to 12 min (bands at 320 k-points) on 16 vCPUs (Intel Xeon), summing to 35 min.", "BoltzTraP2, band interpolation and Boltzmann transport (24 atoms, 14 bands, 299 irreducible k-points): 6 s on 4 vCPUs (Intel Xeon).", "Together these used 9.3 vCPU-hours."]}}